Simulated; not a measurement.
{"formula": "BaSrAg2Se2F2", "space_group": "P4mm", "property": "infrared spectrum", "method": {"name": "r²SCAN, from the harmonic vibrations at Γ and the Born charges", "program": "dft", "known_error": "In our tests of r²SCAN on 200 measured infrared and Raman lines of 41 crystals, half of the frequencies were within 1.6% and nine in ten within 7%, soft ones worst, but no intensity was compared with a measurement."}, "notes": ["By symmetry, the optical modes are 2B1, seen in Raman spectra alone; and 5A1 + 7E, seen in both Raman and infrared spectra.", "Only a few kinds of bond are examined in naming a mode's motion, so it may also stretch others.", "The lines are at their harmonic, transverse frequencies. Stability away from Γ wasn't calculated. Intensities are areas, averaged over directions and for a mole of the formula as it's written. A relative one has the largest as 100, and is null where symmetry forbids the line. Brackets give the direction of the field that is absorbed. Only the main shares of the kinetic energy are given.", "The remaining notes are on the crystal's structure and ground state.", "r²SCAN puts Cu's and Ag's filled d levels too high, so such a compound's gap is typically 0.6 to 1.1 eV too narrow, and can close."], "caution": "Some of these results are doubtful; see the notes after them.", "structure": {"cell": {"a": 4.256, "c": 9.424}, "sites": [["Ag", "2c", 0.5, 0, 0], ["Ba", "1a", 0, 0, 0.3513], ["Sr", "1b", 0.5, 0.5, 0.6582], ["Se", "1a", 0, 0, 0.8124], ["Se", "1b", 0.5, 0.5, 0.1905], ["F", "2c", 0.5, 0, 0.5182]], "relaxed_in": "r²SCAN", "starting_structure": "a calculated one from the Open Quantum Materials Database"}, "values": {"infrared_active_lines": 12, "strongest_line_cm-1": 210, "its_intensity_km_per_mol": 593, "total_intensity_km_per_mol": 1880, "highest_polar_longitudinal_frequency_cm-1": 351, "lines": [{"frequency_cm-1": 46, "symmetry": "E (⊥ c)", "relative_intensity": 4, "raman_active": true, "kinetic_energy": "Ag 63%, Ba 18%"}, {"frequency_cm-1": 66, "symmetry": "E (⊥ c)", "relative_intensity": 0, "raman_active": true, "kinetic_energy": "Ag 57%, Se 33%"}, {"frequency_cm-1": 67, "symmetry": "B1", "relative_intensity": null, "raman_active": true, "kinetic_energy": "Ag 100%"}, {"frequency_cm-1": 81, "symmetry": "A1 (∥ c)", "relative_intensity": 8, "raman_active": true, "kinetic_energy": "Ba 34%, Ag 31%, Sr 21%"}, {"frequency_cm-1": 95, "symmetry": "E (⊥ c)", "relative_intensity": 24, "raman_active": true, "kinetic_energy": "Sr 55%, Se 22%"}, {"frequency_cm-1": 101, "symmetry": "E (⊥ c)", "relative_intensity": 47, "raman_active": true, "kinetic_energy": "Se 50%, Ba 32%, Ag 17%"}, {"frequency_cm-1": 128, "symmetry": "A1 (∥ c)", "relative_intensity": 37, "raman_active": true, "kinetic_energy": "Se 58%, Ag 33%"}, {"frequency_cm-1": 134, "symmetry": "A1 (∥ c)", "relative_intensity": 0, "raman_active": true, "kinetic_energy": "Se 37%, Sr 35%, Ba 26%"}, {"frequency_cm-1": 134, "symmetry": "E (⊥ c)", "relative_intensity": 0, "raman_active": true, "kinetic_energy": "Se 67%, Ag 19%"}, {"frequency_cm-1": 168, "symmetry": "A1 (∥ c)", "relative_intensity": 0, "raman_active": true, "kinetic_energy": "Se 63%, Sr 22%, Ba 16%"}, {"frequency_cm-1": 210, "symmetry": "E (⊥ c)", "relative_intensity": 100, "raman_active": true, "kinetic_energy": "F 85%", "motion": "stretches Sr–F and Ba–F"}, {"frequency_cm-1": 216, "symmetry": "B1", "relative_intensity": null, "raman_active": true, "kinetic_energy": "F 100%", "motion": "stretches Ba–F and Sr–F"}, {"frequency_cm-1": 264, "symmetry": "E (⊥ c)", "relative_intensity": 0, "raman_active": true, "kinetic_energy": "F 98%", "motion": "stretches Ba–F and Sr–F"}, {"frequency_cm-1": 277, "symmetry": "A1 (∥ c)", "relative_intensity": 94, "raman_active": true, "kinetic_energy": "F 85%", "motion": "stretches Ba–F and Sr–F"}]}, "ground_state": {"method": "r²SCAN", "program": "dft", "energy_above_hull_meV_per_atom": 7, "magnetic_order": "none"}, "notes_on_the_results": {"notes": ["The second strongest line, at 277 cm⁻¹, is 94% as strong as the strongest, so a small error could make them change places.", "The Born charges, as means over directions and each element's atoms, are 1.01 for Ag, 2.93 for Ba, 2.90 for Sr, −2.20 for Se and −1.73 for F. A line's dipole needn't follow from the mean Born charges, since their principal values run from 0.60 to 1.24 for Ag, from −2.53 to −1.47 for Se and from −2.34 to −1.31 for F."]}, "run_times": {"this_property": ["r²SCAN DFPT Γ-point phonons, permittivity and Born charges with their ground state (8 atoms, 100 k-points, further k-points of its own for the field's response): 42 s on 16 vCPUs (AMD EPYC)."]}}